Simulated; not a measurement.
{"series": "A molecule parts over two of the surface's atoms (the etchant: HF; the proton's relay: none; the atoms to which its halves are drawn: a cation and NH₂)", "what_changes": "the surface and its site", "about": "These values are gathered from the members' own records, and the series may have further members that aren't given here. A pair of members is compared in the methods that have both. The methods disagree on it if two put it in opposite orders, each by more than any stated margin, and it's otherwise too close to tell if one is within that margin. Signs are counted likewise. A percentage is null where the mean size is within the margin. Agreement between methods doesn't show that they're right.", "quantities": [{"quantity": "the adsorption energy, in eV", "methods_and_checks": ["Plane-wave PAW DFT on slabs in the DFT code, with no zero-point terms. A learned potential proposed the structures, r²SCAN+rVV10 converged them, and any other method is a single point on those. This sort of step hasn't been checked against measurements. Where 17 saddles from the same search were set against experiments, mostly for small molecules on silicon and metals, r²SCAN+rVV10's energy from the gas was off by 0.38 eV on average (70% of their mean size), and too low in 16. RPBE has no dispersion term, so can put a state that dispersion binds, as it does a large adsorbed molecule, far too high. The methods' agreement is therefore also counted without it."], "members": [{"member": "GaN(0001), with NH₂ on three in four of the top Ga atoms and NH₃ on the rest; Ga and NH₂", "note": "Its own record lists a doubt. Its path starts with one bond already parted, for which no saddle was located.", "r²SCAN+rVV10": -0.53, "HSE06-D3(BJ)": -0.45, "rev-vdW-DF2": -0.45, "RPBE": -0.16, "ωB97M-V": -0.36}, {"member": "aminated monoclinic HfO₂(001), with 3.8 bridging NH₂ and 3.8 bridging OH per nm²; Hf and NH₂", "r²SCAN+rVV10": -0.47, "HSE06-D3(BJ)": -0.33, "rev-vdW-DF2": -0.33, "RPBE": 0.08, "ωB97M-V": -0.37}], "agreement": {"margin": 0.03, "all methods but RPBE": {"on_each_member's_sign": {"agree": 2, "disagree": 0}, "on_each_pair's_order": {"agree": 0, "disagree": 0, "too_close_to_tell": 1}}, "all methods": {"on_each_member's_sign": {"agree": 1, "disagree": 1}, "on_each_pair's_order": {"agree": 0, "disagree": 0, "too_close_to_tell": 1}}, "HSE06-D3(BJ) against r²SCAN+rVV10": {"on_each_member's_sign": {"agree": 2, "disagree": 0}, "on_each_pair's_order": {"agree": 1, "disagree": 0}, "mean_difference": 0.11, "mean_absolute_difference_as_percent_of_the_mean_size": 22.0, "mean_absolute_difference_in_changes_between_members_as_percent_of_their_mean_size": 100.0}, "rev-vdW-DF2 against r²SCAN+rVV10": {"on_each_member's_sign": {"agree": 2, "disagree": 0}, "on_each_pair's_order": {"agree": 1, "disagree": 0}, "mean_difference": 0.11, "mean_absolute_difference_as_percent_of_the_mean_size": 22.0, "mean_absolute_difference_in_changes_between_members_as_percent_of_their_mean_size": 100.0}, "ωB97M-V against r²SCAN+rVV10": {"on_each_member's_sign": {"agree": 2, "disagree": 0}, "on_each_pair's_order": {"agree": 0, "disagree": 0, "too_close_to_tell": 1}, "mean_difference": 0.135, "mean_absolute_difference_as_percent_of_the_mean_size": 27.0, "mean_absolute_difference_in_changes_between_members_as_percent_of_their_mean_size": 116.7}, "RPBE against r²SCAN+rVV10": {"on_each_member's_sign": {"agree": 1, "disagree": 1}, "on_each_pair's_order": {"agree": 1, "disagree": 0}, "mean_difference": 0.46, "mean_absolute_difference_as_percent_of_the_mean_size": 92.0, "mean_absolute_difference_in_changes_between_members_as_percent_of_their_mean_size": 300.0}}}, {"quantity": "the reaction energy, in eV", "methods_and_checks": ["Plane-wave PAW DFT on slabs in the DFT code, with no zero-point terms. A learned potential proposed the structures, r²SCAN+rVV10 converged them, and any other method is a single point on those. This sort of step hasn't been checked against measurements. Where 17 saddles from the same search were set against experiments, mostly for small molecules on silicon and metals, r²SCAN+rVV10's energy from the gas was off by 0.38 eV on average (70% of their mean size), and too low in 16. RPBE has no dispersion term, so can put a state that dispersion binds, as it does a large adsorbed molecule, far too high. The methods' agreement is therefore also counted without it."], "members": [{"member": "GaN(0001), with NH₂ on three in four of the top Ga atoms and NH₃ on the rest; Ga and NH₂", "note": "Its own record lists a doubt.", "r²SCAN+rVV10": -1.29, "HSE06-D3(BJ)": -1.15, "rev-vdW-DF2": -1.25, "RPBE": -1.54, "ωB97M-V": -1.24}, {"member": "aminated monoclinic HfO₂(001), with 3.8 bridging NH₂ and 3.8 bridging OH per nm²; Hf and NH₂", "note": "It's to the lowest product found. The path's own is -0.30 eV in r²SCAN+rVV10.", "r²SCAN+rVV10": -1.1, "HSE06-D3(BJ)": -0.94, "rev-vdW-DF2": -1.03, "RPBE": -1.26, "ωB97M-V": -1.06}], "agreement": {"margin": 0.03, "all methods but RPBE": {"on_each_member's_sign": {"agree": 2, "disagree": 0}, "on_each_pair's_order": {"agree": 1, "disagree": 0}}, "all methods": {"on_each_member's_sign": {"agree": 2, "disagree": 0}, "on_each_pair's_order": {"agree": 1, "disagree": 0}}, "HSE06-D3(BJ) against r²SCAN+rVV10": {"on_each_member's_sign": {"agree": 2, "disagree": 0}, "on_each_pair's_order": {"agree": 1, "disagree": 0}, "mean_difference": 0.15, "mean_absolute_difference_as_percent_of_the_mean_size": 12.6, "mean_absolute_difference_in_changes_between_members_as_percent_of_their_mean_size": 10.5}, "rev-vdW-DF2 against r²SCAN+rVV10": {"on_each_member's_sign": {"agree": 2, "disagree": 0}, "on_each_pair's_order": {"agree": 1, "disagree": 0}, "mean_difference": 0.055, "mean_absolute_difference_as_percent_of_the_mean_size": 4.6, "mean_absolute_difference_in_changes_between_members_as_percent_of_their_mean_size": 15.8}, "ωB97M-V against r²SCAN+rVV10": {"on_each_member's_sign": {"agree": 2, "disagree": 0}, "on_each_pair's_order": {"agree": 1, "disagree": 0}, "mean_difference": 0.045, "mean_absolute_difference_as_percent_of_the_mean_size": 3.8, "mean_absolute_difference_in_changes_between_members_as_percent_of_their_mean_size": 5.3}, "RPBE against r²SCAN+rVV10": {"on_each_member's_sign": {"agree": 2, "disagree": 0}, "on_each_pair's_order": {"agree": 1, "disagree": 0}, "mean_difference": -0.205, "mean_absolute_difference_as_percent_of_the_mean_size": 17.2, "mean_absolute_difference_in_changes_between_members_as_percent_of_their_mean_size": 47.4}}}]}